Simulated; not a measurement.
{"formula": "Pd2SnO6", "space_group": "C2/m", "property": "electric field gradients and quadrupole couplings", "method": {"name": "r²SCAN+rVV10", "program": "dft", "known_error": "In our tests on 74 crystals, 83 quadrupole couplings of various elements lay typically 10% from the measured ones, and within 25% four times in five, though small ones can be far off."}, "notes": ["The gradients are for atoms at rest. Vzz is the tensor's principal value of largest size. A coupling is the size of eQVzz/h, for the isotope's tabulated quadrupole moment Q (Stone, IAEA, INDC(NDS)-0833, 2021). A site's number counts its element's sites in the structure's order.", "Spin–orbit coupling is left out, which can move the gradients at and beside Sn. In our tests it moved some heavy elements' by next to nothing, and Bi's in Bi₂Se₃ by over half.", "The remaining notes are on the crystal's structure and ground state.", "The gap of an oxide of Zn, Cd, In or tetravalent Sn in r²SCAN+rVV10 is often half the real one."], "caution": "Some of these results are doubtful; see the notes after them.", "structure": {"cell": {"a": 12.236, "b": 3.11, "c": 5.572, "beta": 93.13}, "sites": [["Pd", "4i", 0.3326, 0, 0.6604], ["Sn", "2a", 0, 0, 0], ["O", "4i", 0.1678, 0, 0.1101], ["O", "4i", 0.1716, 0, 0.5725], ["O", "4i", 0.4937, 0, 0.7544]], "relaxed_in": "r²SCAN+rVV10", "starting_structure": "a calculated one from the Alexandria database"}, "values": {"sites": {"Pd": {"Vzz_1e21_V_per_m2": null}, "Sn": {"Vzz_1e21_V_per_m2": 16.0, "asymmetry": 0.06}, "O1": {"Vzz_1e21_V_per_m2": -9.51, "asymmetry": 0.44, "Vzz_axis": "at 77° to its shortest bond (to Pd)", "isotope": "17O", "quadrupole_coupling_size_MHz": 5.89, "highest_NQR_line_MHz": 1.71}, "O2": {"Vzz_1e21_V_per_m2": -5.72, "asymmetry": 0.02, "Vzz_axis": "at 63° to its shortest bond (to Pd)", "isotope": "17O", "quadrupole_coupling_size_MHz": 3.54, "highest_NQR_line_MHz": 1.06}, "O3": {"Vzz_1e21_V_per_m2": -7.44, "asymmetry": 1.0, "isotope": "17O", "quadrupole_coupling_size_MHz": 4.6, "highest_NQR_line_MHz": 1.22}}}, "ground_state": {"method": "r²SCAN+rVV10", "program": "dft", "energy_above_hull_meV_per_atom": 102, "magnetic_order": "none"}, "notes_on_the_results": {"notes": ["In 10²¹ V/m², Vzz comes out as −4.83 (asymmetry 0.25) at Pd. That isn't given as a value, since it's what is left of large parts that cancel, on which our codes have disagreed.", "By Löwdin's projections, O1's p orbital along the axis of Vzz holds 1.76 electrons, and the two across it 1.54 each on average; O2's p orbital along the axis of Vzz holds 1.68 electrons, and the two across it 1.55 each on average; O3's p orbital along the axis of Vzz holds 1.77 electrons, and the two across it 1.59 each on average. These counts move charge from anions to cations, so they compare only between sites with like neighbours, and to about 0.03 electron. In our tests such counts followed large changes of a gradient, but not always those of about 10%.", "Where the asymmetry is near 1, Vzz's sign and axis say little."]}, "run_times": {"this_property": ["r²SCAN+rVV10 single point with electric field gradients (9 atoms, 360 k-points): 16 s on 4 vCPUs (AMD EPYC).", "r²SCAN+rVV10 single point (9 atoms, 360 k-points): 23 s on 4 vCPUs (AMD EPYC).", "Together these used 2.6 vCPU-minutes."]}}